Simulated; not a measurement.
{"formula": "SrZnOTe", "space_group": "P6_3mc", "property": "Seebeck coefficient against doping and temperature", "of": {"carriers": "holes"}, "method": {"name": "Boltzmann equation at a constant relaxation time, on r²SCAN's bands with spin–orbit coupling", "program": "The DFT code and BoltzTraP2 26.3.1", "known_error": "In our only tests with gaps over 1 eV in r²SCAN, on three oxides and TiCoSb, whose gaps reach 2.2 eV, it fell short of all 14 measured coefficients, typically by a third. Our checks add no k-points between the lines that a note describes, so a value can occasionally be off by several times what they show, above all where many bands cross near an edge, as in a supercell."}, "notes": ["Each mass is that of one parabolic band with as many holes and the same conductivity or Seebeck coefficient.", "While one sign of carrier conducts, the coefficient depends on how the relaxation time changes with energy, and not on its length. The second set of values has scattering in proportion to the density of states, which in doped crystals missed measurements by more, nearly always falling short, and sometimes had the wrong sign.", "The highest power factor is sought among the dopings of 10¹⁷ to 10²¹ per cm³ that give the coefficient the carriers' own sign, and leave the Fermi level within 0.5 eV of the gap.", "Doping only moves the Fermi level in the static crystal's bands, which is crude at 10²¹ per cm³. Phonon drag and polarons are left out, and whether the crystal can be so doped or so heated isn't calculated.", "The remaining notes are on the crystal's structure and ground state.", "The gap of an oxide of Zn, Cd, In or tetravalent Sn in r²SCAN is often half the real one.", "With spin–orbit coupling a gap in r²SCAN is usually too narrow, so it needn't be nearer the real one than the gap without."], "caution": "Some of these results are doubtful; see the notes after them.", "values": {"net_doping_per_cm3": [1e+18, 1e+19, 1e+20, 1e+21], "seebeck_coefficient_microvolt_per_K": {"300 K": [428, 238, 88, 20], "600 K": [524, 328, 147, 44], "900 K": [578, 381, 192, 71]}, "seebeck_coefficient_with_scattering_by_density_of_states_microvolt_per_K": {"300 K": [367, 178, 46, -1], "600 K": [461, 266, 96, 4], "900 K": [517, 320, 136, 15]}, "seebeck_coefficient_by_axis_microvolt_per_K": {"a": {"300 K": [429, 238, 89, 20], "600 K": [525, 329, 148, 44], "900 K": [579, 381, 193, 70]}, "c": {"300 K": [407, 213, 47, 42], "600 K": [486, 289, 111, 77], "900 K": [549, 352, 173, 102]}}, "conductivity_over_relaxation_time_1e18_per_ohm_m_s": {"300 K": [0.079, 0.77, 6.5, 29], "600 K": [0.065, 0.64, 5.7, 30], "900 K": [0.055, 0.54, 4.9, 29]}, "conductivity_over_relaxation_time_by_axis_1e18_per_ohm_m_s": {"a": {"300 K": [0.12, 1.1, 9.5, 43], "600 K": [0.096, 0.94, 8.4, 44], "900 K": [0.08, 0.8, 7.3, 44]}, "c": {"300 K": [0.0057, 0.054, 0.32, 1.2], "600 K": [0.0036, 0.035, 0.25, 1.3], "900 K": [0.0026, 0.025, 0.21, 1.3]}}, "fermi_level_below_the_valence_band_top_eV": {"300 K": [-0.06, 0.0, 0.11, 0.42], "600 K": [-0.19, -0.07, 0.08, 0.41], "900 K": [-0.34, -0.16, 0.04, 0.39]}, "conductivity_mass_in_electron_masses": {"300 K": [0.36, 0.37, 0.44, 0.96], "600 K": [0.43, 0.44, 0.5, 0.95], "900 K": [0.52, 0.52, 0.57, 0.96]}, "seebeck_mass_in_electron_masses": {"300 K": [0.6, 0.61, 0.67, 0.67], "600 K": [0.63, 0.64, 0.64, 0.75], "900 K": [0.64, 0.64, 0.65, 0.81]}, "highest_power_factor_over_relaxation_time_1e10_W_per_m_K2_s": {"300 K": 5.6, "600 K": 12, "900 K": 19}, "doping_at_that_power_factor_per_cm3": {"300 K": 5e+19, "600 K": 8e+19, "900 K": 1e+20}, "seebeck_coefficient_at_that_power_factor_microvolt_per_K": {"300 K": 130, "600 K": 161, "900 K": 167}, "gap_of_these_bands_eV": 2.23}, "structure": {"cell": {"a": 4.185, "c": 12.374}, "sites": [["Sr", "2b", "1/3", "2/3", 0], ["Zn", "2a", 0, 0, 0.1993], ["O", "2a", 0, 0, 0.0463], ["Te", "2b", "1/3", "2/3", 0.2878]], "relaxed_in": "r²SCAN", "starting_structure": "a calculated one, made by putting other elements into a structure from the Materials Project or the Crystallography Open Database and relaxing it with the learned potential PET-OMat"}, "ground_state": {"method": "r²SCAN", "program": "dft", "energy_above_hull_meV_per_atom": 12, "magnetic_order": "none"}, "notes_on_the_results": {"notes": ["The bands have a gap of 2.23 eV, against a gap of 2.48 eV without spin–orbit coupling.", "The sums count the calculated bands' states within 1.2 eV of the band edges, with BoltzTraP2's limit on the Fermi function's argument (fd._FD_XMAX) set to 60. For the second set, our script finds the mean squared velocity at each energy in bins of 0.005 meV, on up to eight randomly shifted k-meshes.", "BoltzTraP2 interpolated the bands from 143 k-points that symmetry leaves distinct, and misses further points near the edges by about 1 meV. The crystal's lattice planes lie up to 12.4 Å apart, so each k-point near a band edge was put on a line of 12 across the zone, at right angles to those planes. As a check, the sums were repeated with lines of half as many, and with a Fourier series that is smoother from one line to the next, each time with other random shifts. That changes the given tables of Seebeck coefficients and conductivities by 2% or less, with a coefficient's size taken as at least 86 μV/K and at most 500.", "The values without an axis are for grains of all orientations side by side. It can conduct under 5% as well along c as it does at best, so the coefficient there is of little use."]}, "run_times": {"this_property": ["r²SCAN+SOC single point with band energies, 3 runs (8 atoms, 72 k-points): from 14 s (bands at 24 k-points) to 32 s (bands at 59 k-points) on 16 vCPUs (Intel Xeon), summing to 65 s.", "r²SCAN+SOC single point with band energies (8 atoms, 72 k-points, bands at 77 k-points): 4.6 min on 4 vCPUs (Intel Xeon).", "BoltzTraP2, band interpolation and Boltzmann transport, 3 runs (8 atoms, 16 bands): from 18 s (143 irreducible k-points) to 24 s (104 irreducible k-points) on 4 vCPUs (AMD EPYC), summing to 61 s.", "Together these used 40 vCPU-minutes."]}}